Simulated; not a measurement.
{"formula": "Rb2ScNpTe4", "space_group": "P2/m", "property": "electric field gradients and quadrupole couplings", "method": {"name": "r²SCAN+rVV10", "program": "dft", "known_error": "In our tests on 74 crystals, none a known magnet or with a U, 83 quadrupole couplings lay typically 10% from the measured ones, but small ones can be far off, and in four salts with nearly degenerate d orbitals Fe's Mössbauer splittings were mostly 1.6 to 3 times too large."}, "notes": ["The gradients are for atoms at rest. Vzz is the tensor's principal value of largest size. A coupling is the size of eQVzz/h, for the isotope's tabulated quadrupole moment Q (Stone, IAEA, INDC(NDS)-0833, 2021). A site's number counts its element's sites in the structure's order.", "Spin–orbit coupling is left out, which can move the gradients at and beside Np and Te. In our tests it moved some heavy elements' by next to nothing, and Bi's in Bi₂Se₃ by over half.", "The gradients are those of the magnetic state, whose order, uneven filling of the orbitals or slight distortion can give a site a gradient or an asymmetry that the structure's symmetry forbids. Where it makes a site's atoms differ, the largest is given. An NQR line leaves out the hyperfine field of that order, which would split it.", "The remaining notes are on the crystal's structure and ground state.", "A partly filled 5f shell has several states in r²SCAN, and a calculation can end in one that is up to 0.1 eV per atom above the lowest, with another gap and another ranking of the magnetic orders.", "The ground state's moments on neptunium are the spins alone, without the orbital moments that spin–orbit coupling brings. The real moments on neptunium, and their order, may be quite different, or they may vanish.", "The ground state's two gaps alone don't show whether spin–orbit coupling has inverted the bands.", "With moments on an open 5f shell, the gap in r²SCAN+rVV10 was typically one to two thirds of HSE06's in our tests, both without spin–orbit coupling, which may narrow them.", "With spin–orbit coupling a gap in r²SCAN+rVV10 is usually too narrow, unless the bands are inverted, so it needn't be nearer the real one than the gap without.", "r²SCAN+rVV10 can choose the wrong magnetic order, or give one to a crystal that really has none."], "structure": {"cell": {"a": 7.727, "b": 4.456, "c": 8.809, "beta": 106.99}, "sites": [["Rb", "1a", 0, 0, 0], ["Rb", "1e", 0.5, 0.5, 0], ["Sc", "1f", 0, 0.5, 0.5], ["Np", "1g", 0.5, 0, 0.5], ["Te", "2m", 0.2168, 0, 0.6951], ["Te", "2n", 0.2501, 0.5, 0.2979]], "relaxed_in": "r²SCAN+rVV10", "starting_structure": "a calculated one from the Alexandria database"}, "values": {"sites": {"Rb1": {"Vzz_1e21_V_per_m2": -4.09, "asymmetry": 0.14, "isotope": "87Rb", "quadrupole_coupling_size_MHz": 13.2, "highest_NQR_line_MHz": 6.62}, "Rb2": {"Vzz_1e21_V_per_m2": -3.4, "asymmetry": 0.12, "isotope": "87Rb", "quadrupole_coupling_size_MHz": 11.0, "highest_NQR_line_MHz": 5.49}, "Sc": {"Vzz_1e21_V_per_m2": 0.5, "asymmetry": 0.73, "Vzz_axis": "at 77° to its shortest bond (to Te)", "isotope": "45Sc", "quadrupole_coupling_size_MHz": 2.66, "highest_NQR_line_MHz": 0.538}, "Np": {"Vzz_1e21_V_per_m2": null}, "Te1": {"Vzz_1e21_V_per_m2": -9.14, "asymmetry": 0.49}, "Te2": {"Vzz_1e21_V_per_m2": 8.08, "asymmetry": 0.4}}}, "ground_state": {"method": "r²SCAN+rVV10", "program": "dft", "energy_above_hull_meV_per_atom": 18, "magnetic_order": "antiferromagnetic"}, "notes_on_the_results": {"notes": ["In 10²¹ V/m², Vzz comes out as +5.09 (asymmetry 0.19) at Np. That isn't given as a value, since the f shell may be partly filled, and this calculation can't be relied on for which of its orbitals are filled."]}, "run_times": {"this_property": ["r²SCAN+rVV10 single point with electric field gradients (16 atoms, 72 k-points, spin-polarised): 3.9 min on 16 vCPUs (Intel Xeon)."]}}